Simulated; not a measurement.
{"step": "CHCHC* → CHC* + CH*", "face": "Ir(211)", "about": "Part of a network of reactions for the thermal atomic layer deposition of Ir on itself. The slab was cut from the crystal at rev-vdW-DF2's lattice (a = 3.859 Å), and is 8.5 Å thick, with its lowest 50% of atoms held. It has (111) terraces three atoms wide, between (100) steps. In rev-vdW-DF2's tests of this slab with Cl, CO and an adatom, a finer k-mesh than the energies' moved an energy of adsorption by up to 0.008 eV (0.4%), a wider cell (where the site was the same) by 0.009 eV (0.5%), and more held layers by 0.02 eV (1.2%), where the percentages are of those energies' mean size.", "method": "Plane-wave PAW DFT in our DFT code. rev-vdW-DF2 made the structures and vibrations, from starts that learned potentials proposed, and r²SCAN+rVV10, optB88-vdW and RPBE are single points on those structures. optB88-vdW is close kin to rev-vdW-DF2, so their agreement shows little, and RPBE has no dispersion, so it binds large fragments too weakly. A star marks what is adsorbed. Each fragment is alone in its cell on a clean face, where a film that grows is crowded and rough. Energies are electronic, with no zero-point energy unless they say so. The slab is Ir72, with its lowest 36 atoms held, in a cell of 1.09 nm² by 25 Å, with a dipole correction. Its k-mesh is 2×2 shifted for structures and 3×3 shifted for energies, which are extrapolated from a Gaussian smearing of 0.2 eV. Each energy had a search for lower electronic states. rev-vdW-DF2's also tested for a magnet, and the other methods have spin only where it found one. Wavenumbers are with the slab held still, so by the reduced mass the stretch of a bond to one of its atoms is too low, by up to about half where that atom is much the lighter. Reactants and products are each at their lowest found, and apart, from runs that aren't among those timed here. Atoms count as bonded within 1.22 times the sum of their covalent radii plus 0.1 Å, and hollows of different stacking aren't told apart.", "search": "The learned potential PET-MAD began 18 scans and 40 guesses with the bonds half made, and refined the lowest, which it also tried at 24 other places. Another learned potential climbed from 32 copies of the lowest tops. DFT tried 2 of the lowest paths, and a lower one may exist. Moves between sites and conformers are taken to be faster than the step. One calculator jumped between all these structures, which is the likely cause of any warning on its trajectory's energy.", "known_errors": ["Against 15 barriers of small molecules on Ru, Rh, Ir and NiAl, derived from measurements (three are those of functionals that match molecular beams, one of them RPBE), the mean absolute error was 0.41 eV (46% of the mean size) in rev-vdW-DF2, 0.50 (55%) in r²SCAN+rVV10, 0.35 (39%) in optB88-vdW and 0.16 (18%) in RPBE. On average rev-vdW-DF2 put the 7 from the gas 0.56 eV (77%) too low, the 5 splittings on the surface 0.29 eV (31%) too low and the 3 recombinations 0.28 eV (22%) too high. In rev-vdW-DF2, 29 differences between them of over 0.2 eV (0.87 on average) were 58% off, and 86% had the right sign. So rev-vdW-DF2 missed our pass mark (0.2 eV and 25%, with differences under 50% off and 85% right in sign). RPBE met it. Trends between faces are barely tested. No measured case had a halogen, a precursor or a large ligand, or was on Mo or a silicide.", "A random 162 steps were searched again on PET-MAD alone, about three times as hard and from another seed. In rev-vdW-DF2 its top was over 0.1 eV lower (about 14% of a typical barrier) in 24, and that much higher in 11. Only 10 of the lower ones were converged saddles that lead to the products, and those were at most 0.5 eV lower.", "As a test of the program alone, VASP made r²SCAN+rVV10 single points on the same structures for 1099 steps of smaller fragments without spin. Its barriers differed from our DFT code's by a mean 0.004 eV (0.6% of their mean size), and by at most 0.03."], "outcome": "The top is a saddle that was converged on DFT's forces, with a negative curvature along its mode. DFT relaxations from its two sides gave the structures before and after it. Those could stop at 0.05 eV/Å, so either may be a shelf and no true minimum.", "top_above_the_reactants_eV": {"rev-vdW-DF2": 1.4, "r²SCAN+rVV10": 1.37, "optB88-vdW": 1.43, "RPBE": 1.45, "range": "0.08 eV, 6% of their mean size (0.06 eV without RPBE)"}, "reaction_energy_eV": {"rev-vdW-DF2": -0.16, "r²SCAN+rVV10": -0.22, "optB88-vdW": -0.1, "RPBE": -0.15, "range": "0.12 eV, 76% of their mean size (0.12 eV without RPBE)", "signs": "agree"}, "rates": {"about": "By transition-state theory, at kT/h over the highest in free energy of the top and the two sides, with no tunnelling, diffusion or count of equivalent paths. Where two fragments meet, a constant is per site, and is to be multiplied by both coverages. The adsorbate's atoms vibrate harmonically on a rigid slab, with imaginary modes and those under 50 cm⁻¹ raised to that, which understates the entropy of what is loosely bound.", "°C": [200, 300, 400], "forward": {"rev-vdW-DF2_zero_point_change_to_the_top_eV": -0.09, "rev-vdW-DF2_prefactor_over_the_top_at_300_°C_per_s": "8.8e+12", "log10_rate_constant_per_s": {"rev-vdW-DF2": [-1.1, 1.4, 3.2], "r²SCAN+rVV10": [-0.8, 1.6, 3.4], "optB88-vdW": [-1.5, 1.1, 2.9], "RPBE": [-1.6, 1.0, 2.8], "range": [0.8, 0.6, 0.6], "range_without_RPBE": [0.7, 0.5, 0.5]}}, "backward": {"rev-vdW-DF2_zero_point_change_to_the_top_eV": 0.0, "rev-vdW-DF2_prefactor_over_the_top_at_300_°C_per_s": "8.4e+12", "log10_rate_constant_per_s": {"rev-vdW-DF2": [-3.7, -0.8, 1.3], "r²SCAN+rVV10": [-4.1, -1.1, 1.0], "optB88-vdW": [-3.4, -0.5, 1.5], "RPBE": [-4.1, -1.1, 1.0], "range": [0.7, 0.6, 0.5], "range_without_RPBE": [0.7, 0.6, 0.5]}}}, "in_rev-vdW-DF2": {"apart": {"CHCHC*": "C to 3 Ir; C to 1 Ir; C to 2 Ir", "CH*": "C to 3 Ir", "CHC*": "C to 3 Ir; C to 2 Ir"}, "along_the_path": {"before": {"eV_against_the_top_on_the_structures_mesh": -1.4, "parting_C2–C4_Å": 1.43, "bonded": "C to 3 Ir; C to 1 Ir; C to 2 Ir"}, "top": {"eV_against_the_top_on_the_structures_mesh": 0.0, "parting_C2–C4_Å": 2.07, "bonded": "C to 3 Ir; C to 2 Ir (×2)"}, "after": {"eV_against_the_top_on_the_structures_mesh": -0.87, "parting_C2–C4_Å": 3.25, "bonded": "C to 3 Ir (×2); C to 2 Ir"}}, "at_the_top": {"bonds_to_the_slab_Å": {"C1–Ir(s)": [1.97, 2.01, 2.14], "C2–Ir(s)": [2.15, 2.21], "C4–Ir(s)": [1.91, 1.99]}, "own_bonds_Å": {"C1–C2": 1.42, "C2–H3": 1.09, "C4–H5": 1.1}, "bader_charge_e": -0.66, "bader_charges_e": {"C1": -0.35, "C2": -0.19, "H3": 0.1, "C4": -0.33, "H5": 0.1}, "work_function_eV": {"clean": 5.53, "with_it": 5.14}, "d_band_centre_of_the_bonded_atoms_when_clean_eV": -2.1, "largest_move_of_a_slab_atom_Å": 0.14, "wavenumbers_cm-1": "355i 221 372 445 475 537 601 658 665 797 859 1049 1198 3013 3044", "structure_Å": "C1 0.00 0.00 0.15; C2 -1.26 0.02 0.80; H3 -1.48 0.74 1.60; C4 -1.49 -1.94 1.43; H5 -1.38 -1.82 2.52; Ir(s) -1.42 0.58 -1.33; Ir(s) 0.77 -1.25 -1.22; Ir(s) 1.15 1.41 -0.60; Ir(s) -2.85 -1.26 0.14; Ir(s) -0.69 -3.06 0.12"}}, "run_times": ["a search for a fragment's poses with the learned potential PET-MAD (77 atoms): 539 s on 16 vCPUs (Intel Xeon).", "a search for a step's saddles with the learned potential PET-MAD (77 atoms): 334 s on 16 vCPUs (AMD EPYC).", "rev-vdW-DF2 search for a saddle and its ends in our DFT code, with the learned potential PET-MAD choosing the steps (77 atoms): 1,020 s on 16 vCPUs (AMD EPYC).", "rev-vdW-DF2 relaxation of a slab in our DFT code (72 atoms): 37 s on 16 vCPUs (AMD EPYC).", "rev-vdW-DF2 single point on a slab in our DFT code, with a search for lower electronic states, 3 runs (72 to 77 atoms): 23 to 338 s each on 16 vCPUs (AMD EPYC).", "r²SCAN+rVV10 single point on a slab in our DFT code, with a search for lower electronic states, 2 runs (72 to 77 atoms): 120 to 217 s each on 16 vCPUs (AMD EPYC).", "optB88-vdW single point on a slab in our DFT code, with a search for lower electronic states, 2 runs (72 to 77 atoms): 48 to 116 s each on 16 vCPUs (AMD EPYC, Intel Xeon).", "RPBE single point on a slab in our DFT code, with a search for lower electronic states, 2 runs (72 to 77 atoms): 37 to 75 s each on 16 vCPUs (AMD EPYC).", "searches for saddles and their ends with a learned potential, and not DFT (77 atoms): 38 s on one shared H100.", "rev-vdW-DF2 force constants of an adsorbate by finite differences in our DFT code (77 atoms): 542 s on 16 vCPUs (AMD EPYC)."]}